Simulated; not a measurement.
{"formula": "Rb2TlGeBr5", "space_group": "Cmc2_1", "property": "Bader charges", "method": {"name": "r²SCAN+rVV10, with Bader's analysis of the density", "program": "our DFT code", "known_error": "In our tests on over 100 crystals, our DFT code's and VASP's mean charges of an element differed by 0.01 e in the median, and by about 0.3 e at most, in perchlorates, where our DFT code's match a calculation with all the electrons."}, "notes": ["Sites are numbered by element in the order of the structure's list, and are given only where an element's atoms differ by 0.05 e or more.", "A Bader charge is not an oxidation state: in a salt it's usually smaller, and in an alloy it also counts how the atoms share the space.", "Our own script averages the atoms' charges, and gives any maximum of the density on a bond between two like atoms of a non-metal or metalloid to those atoms.", "The values leave out spin–orbit coupling.", "The remaining notes are on the crystal's structure and ground state.", "Without spin–orbit coupling, the gap in r²SCAN+rVV10 of a halide of Tl or Pb is typically about 10% too narrow."], "values": {"mean_charges_e": {"Rb": 0.85, "Tl": 0.66, "Ge": 0.98, "Br": -0.67}, "charges_of_unlike_sites_e": {"Br1": -0.62, "Br2": -0.76, "Br3": -0.64, "Br4": -0.72, "Br5": -0.6}, "mean_basin_volumes_Å3": {"Rb": 28.6, "Tl": 33.6, "Ge": 19.4, "Br": 38.9}}, "structure": {"cell": {"a": 5.367, "b": 18.785, "c": 12.11}, "sites": [["Rb", "4a", 0, 0.104, 0], ["Rb", "4a", 0, 0.1422, 0.3682], ["Tl", "4a", 0, 0.2121, 0.6722], ["Ge", "4a", 0, 0.4679, 0.2489], ["Br", "4a", 0, 0.0274, 0.7214], ["Br", "4a", 0, 0.2829, 0.0131], ["Br", "4a", 0, 0.3359, 0.3323], ["Br", "4a", 0, 0.376, 0.6826], ["Br", "4a", 0, 0.4829, 0.941]], "relaxed_in": "r²SCAN+rVV10", "starting_structure": "a calculated one from the Alexandria database"}, "ground_state": {"method": "r²SCAN+rVV10", "program": "our DFT code", "energy_above_hull_meV_per_atom": 36, "magnetic_order": "none"}, "run_times": {"this_property": ["Our DFT code, r²SCAN+rVV10 single point with Bader charges (18 atoms, 81 k-points): 30 s on 16 vCPUs (Intel Xeon)."]}}